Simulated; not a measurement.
{"formula": "Zr2TaSe6", "space_group": "C2/m", "property": "orbital make-up of the electronic states", "method": {"name": "r²SCAN+rVV10, with Löwdin's projections of the states", "program": "our DFT code", "known_error": "In our tests on 61 crystals, our DFT code and VASP agreed within 0.05 eV on a centre and 1 point on a share nine times in ten, but another choice of orbitals often changes a share by 10 to 60% of itself, and typically moves a centre by 0.1 eV, or by 0.3 for an early metal's d and 0.7 for a metal's p."}, "notes": ["Our DFT code projects the states on free atoms' orbitals, made orthogonal by Löwdin's method, and our own script averages over energy, so counts and shares are approximate.", "A shell's centre is the mean energy of the middle 80% of its filled states, over all its element's atoms, and its marks are the means around their 10% and 90% points. Its count includes its share of the bonds, so a formally empty shell has one too.", "Energies are from the Fermi level, and states are counted down to −17 eV. A shell may have gaps between its marks, so its centre is a mean and needn't be a level. Weight in a distant band can pull a mark far out, and the centre too.", "Densities of states are of both spins, and are converged to about 5%, except beside narrow peaks and in dips. Those at the Fermi level are averaged over about 0.1 eV, so beside a steep edge they take in its tail.", "The rest of the states lies in shells that aren't named, such as most elements' outer s, or in no orbital, as between the atoms. Most metals' empty p shells aren't projected on, so their neighbours' counts and shares take in part of that weight.", "These states are calculated without spin–orbit coupling, which would split Se 4p and Ta 5d."], "values": {"filled_shells": {"Zr 4d": {"electrons_per_atom": 2.8, "centre_eV": null, "lower_mark_eV": null, "upper_mark_eV": -1.6}, "Ta 5d": {"electrons_per_atom": 3.7, "centre_eV": null, "lower_mark_eV": null, "upper_mark_eV": -0.9}, "Se 4p": {"electrons_per_atom": 4.4, "centre_eV": -3.36, "lower_mark_eV": -5.1, "upper_mark_eV": -1.7}}, "states_at_the_fermi_level_per_eV_per_atom": 0.31, "mean_states_per_eV_per_atom_in_ranges_from_the_fermi_level": {"−1.5 to 0 eV": 0.18, "−0.3 to 0 eV": 0.25, "0 to 0.3 eV": 0.43, "0 to 1.5 eV": 0.55}, "shares_at_the_fermi_level_percent": {"Ta 5d": 36, "Zr 4d": 36, "Se 4p": 23, "the rest": 5}, "states_at_the_fermi_level_per_eV_per_atom_of_its_element": {"Zr 4d": 0.5, "Ta 5d": 1.0, "Se 4p": 0.11}}, "structure": {"cell": {"a": 16.545, "b": 3.672, "c": 7.676, "beta": 106.25}, "sites": [["Zr", "4i", 0.3345, 0, 0.6677], ["Ta", "2a", 0, 0, 0], ["Se", "4i", 0.1628, 0, 0.0746], ["Se", "4i", 0.1654, 0, 0.5855], ["Se", "4i", 0.4962, 0, 0.24]], "relaxed_in": "r²SCAN+rVV10", "starting_structure": "a calculated one from the Alexandria database"}, "ground_state": {"method": "r²SCAN+rVV10", "program": "our DFT code", "energy_above_hull_meV_per_atom": 41, "magnetic_order": "none"}, "notes_on_the_results": {"notes": ["Part of Zr 4d lies far down, among the s bands, which pull its lower mark down to −9.7 eV, and can pull its centre too, which comes out at −3.71 eV, so neither is given as a value.", "Part of Ta 5d lies far down, among the s bands, which pull its lower mark down to −9.2 eV, and can pull its centre too, which comes out at −3.81 eV, so neither is given as a value.", "Within 1.5 eV of the Fermi level the density of states, per eV and atom and averaged over about 0.1 eV, is highest (0.83) at the upper end of that range. Within 1.5 eV of the Fermi level it is lowest (0.038) at −0.65 eV."]}, "run_times": {"this_property": ["Our DFT code, r²SCAN+rVV10 single point with density of states (9 atoms, 500 k-points, 2,916-point k-mesh for the density of states): 78 s on 16 vCPUs (AMD EPYC)."]}}